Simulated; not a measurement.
{"formula": "CeMn2SnO6", "space_group": "R3", "property": "band gap", "method": {"name": "HSE06, without phonons or spin–orbit coupling, but for the values that name the coupling", "program": "dft", "known_error": "In our tests on eight chalcogenides of divalent manganese, HSE06 missed the measured gap by 0.3 eV on average, and was about 1 eV too narrow in the one oxide."}, "notes": ["The least direct gap is taken within one spin.", "That is with the moments along c, and is only an estimate, since a magnet's band edges may be other states in the two methods.", "Coordinates of k are in the reciprocal axes of the conventional cell.", "The remaining notes are on the crystal's structure and ground state.", "r²SCAN+U can choose the wrong magnetic order, or give one to a crystal that really has none."], "structure": {"cell": {"a": 5.501, "c": 14.687}, "sites": [["Ce", "3a", 0, 0, 0], ["Mn", "3a", 0, 0, 0.2157], ["Mn", "3a", 0, 0, 0.7224], ["Sn", "3a", 0, 0, 0.5074], ["O", "9b", 0.0103, 0.3643, 0.7742], ["O", "9b", 0.0473, 0.6725, 0.2684]], "relaxed_in": "r²SCAN+U (U = 1 eV on Ce and 1.7 eV on Mn)", "starting_structure": "a calculated one from the Alexandria database"}, "values": {"band_gap_eV": 2.47, "gap_type": "indirect, but nearly direct", "valence_top_at": "zone-boundary point k = (0.5, 0, 0.5)", "conduction_bottom_at": "zone-boundary point k = (0, 0, 1.5)", "least_direct_gap_eV": 2.48, "least_direct_gap_at": "zone-boundary point k = (0.5, 0, 0.5)", "band_gap_with_spin_orbit_eV": 2.38, "sizes_of_the_largest_moments_within_atomic_spheres_μB": {"Mn": 4.17}}, "ground_state": {"method": "r²SCAN+U", "program": "dft", "energy_above_hull_meV_per_atom": 78, "band_gap_eV": 1.22, "band_gap_with_spin_orbit_eV": 1.13, "magnetic_order": "ferrimagnetic"}, "notes_on_the_results": {"notes": ["Both edges belong to the spin of the positive moments.", "The gap with spin–orbit coupling is HSE06's, less the 0.09 eV that the coupling takes from the gap in r²SCAN+U on this structure.", "The remaining notes are on the crystal's structure and ground state.", "Its opposed Mn moments are equal, as in an antiferromagnet, and it counts as ferrimagnetic only because no symmetry relates their sites."]}, "run_times": {"this_property": ["HSE06 single point (10 atoms, 4×4×4 k-mesh, spin-polarised): 44 s on 16 vCPUs (AMD EPYC)."]}}